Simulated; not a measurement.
{"formula": "Zr3TiN4", "space_group": "Pm-3m", "property": "a calculation that gave no result", "of": {"calculation": "a search for hops in a learned potential", "settings": {"ion": "N", "by": "interstitial"}}, "method": {"name": "a search for hops in a learned potential, for the crystal as relaxed in r²SCAN", "program": "UPET 0.3.1, and the DFT code"}, "caution": "The crystal's structure or ground state is in some doubt; see the notes after the results.", "structure": {"cell": {"a": 4.517}, "sites": [["Zr", "3c", 0, 0.5, 0.5], ["Ti", "1a", 0, 0, 0], ["N", "1b", 0.5, 0.5, 0.5], ["N", "3d", 0.5, 0, 0]], "relaxed_in": "r²SCAN", "starting_structure": "an ordered model of a disordered alloy, made by putting other elements into a structure from the Materials Project or the Crystallography Open Database and relaxing it with the learned potential PET-OMat"}, "ground_state": {"method": "r²SCAN", "program": "dft", "energy_above_hull_meV_per_atom": 63, "magnetic_order": "antiferromagnetic", "kind_of_order_is_decided_in_this_method": false}, "notes_on_the_results": {"notes": ["No barrier is given for interstitial N, since the search in the learned potential failed to reach the saddle of a hop that may decide the barrier. So DFT had no sound path to calculate. The search ran in the learned potential PET-OMat, in a supercell of 64 atoms that repeats every 9.0 Å, with the crystal's lattice held. The interstitial and its saddles were then relaxed again in a cell of 256 atoms (15.7 Å), whose energies are given. The interstitial can rest in several forms. Form A is at (0.00, 0.07, 0.37), with 1 Ti at 1.94 Å, 3 Zr at 2.14 to 2.35 Å and 1 N at 1.38 Å. Form B, which is 0.15 eV higher, is at (0.20, 0.20, 0.20), with 1 Ti at 1.84 Å and 3 Zr at 2.08 Å. Energies are counted from the interstitial's lowest form. The interstitial's lowest hops are one from form A to form B, of 1.86 Å, with its saddle at 0.90 eV; one from form B to form B, of 2.71 Å along ⟨100⟩, at 2.05 eV in the smaller cell. A saddle that is given only for the smaller cell couldn't be followed into the larger. Of 9 candidate hops, 2 were followed to a saddle. As the potential relaxes them, without DFT, the hops that it followed to a saddle cross the crystal in all three directions at 2.05 eV, which is at best an upper limit. That figure doesn't count as a value. As the potential relaxes it, a form of the interstitial has equivalent places 0.7 Å apart, which the search counts as one. No saddle was sought for the step between them, so if the path needs that step, the barrier may be higher. Halfway along, and roughly relaxed by the potential in the smaller cell, one hop whose saddle wasn't reached lies at 0.64 eV. The search broke down there, so that is no result. Its band had its highest image at 33.63 eV when given up, which is no result either. Every barrier, place, length and energy here, but the perfect crystal's, comes from structures that the learned potential relaxed and DFT didn't. Fixed settings of the search for hops, unless a run says otherwise: BFGS relaxes the defect's forms to 0.015 eV/Å or for 150 steps, whichever comes first. A band starts with 5 to 9 images between its ends, and has springs of 1 eV/Å² and the improved tangent. FIRE moves it to 0.3 eV/Å or for 25 steps, and then, with its top image climbing and looser limits for the others, to 0.04 eV/Å or for 80 steps. A band that passes a resting place is split there. A top image that hasn't settled is then moved on its own, by BFGS. A hop is given up if its ends relax to other places, if over 0.12 eV/Å is left on its top image, or if an atom jumps over 2.2 Å between images. In a larger cell BFGS relaxes each form and saddle to 0.01 eV/Å or for 110 steps, with a saddle kept from moving along its band. Any band still running 120 minutes into the search is stopped, and so is any relaxation at 180 minutes. Within one search, any second potential only recalculates the energies, with no atom moved, and its figures aren't given here.", "The remaining notes are on the crystal's structure and ground state.", "The magnetic order is undecided, since the lowest states are too close to rank with confidence. Only some starts reach its moments, and DFT often gives such a metal moments that the real one lacks, so this one's may not be real."]}, "run_times": {"this_calculation": ["The learned potential PET-OMat, relaxations and nudged elastic bands for an interstitial's hops (65 atoms, at least 2 paths, minima and saddles relaxed again with 257 atoms): 15 min on 16 vCPUs (AMD EPYC)."]}}